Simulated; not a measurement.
{"formula": "Ba5PtN", "space_group": "C2/c", "property": "Bader charges", "method": {"name": "r²SCAN, with Bader's analysis of the density", "program": "our DFT code", "known_error": "In our tests on over 100 crystals, our DFT code's and VASP's mean charges of an element differed by 0.01 e in the median, and by about 0.3 e at most, in perchlorates, where our DFT code's match a calculation with all the electrons."}, "notes": ["Sites are numbered by element in the order of the structure's list, and are given only where an element's atoms differ by 0.05 e or more.", "A Bader charge is not an oxidation state: in a salt it's usually smaller, and in an alloy it also counts how the atoms share the space.", "Our own script averages the atoms' charges, and gives any maximum of the density on a bond between two like atoms of a non-metal or metalloid to those atoms.", "The values leave out spin–orbit coupling.", "The remaining notes are on the crystal's structure and ground state.", "r²SCAN can give a metal moments that are too large, or that the real one lacks, and can choose the wrong order."], "caution": "Some of these results are doubtful; see the notes after them.", "values": {"mean_charges_e": null}, "structure": {"cell": {"a": 11.915, "b": 11.62, "c": 11.854, "beta": 120}, "sites": [["Ba", "4e", 0, 0.6683, 0.25], ["Ba", "8f", 0.0957, 0.2705, 0.1553], ["Ba", "8f", 0.1757, 0.0204, 0.4258], ["Pt", "4c", 0.25, 0.25, 0], ["N", "4e", 0, 0.136, 0.25]], "relaxed_in": "r²SCAN", "starting_structure": "a calculated one from the Alexandria database"}, "ground_state": {"method": "r²SCAN", "program": "our DFT code", "energy_above_hull_meV_per_atom": 77, "magnetic_order": "ferromagnetic", "kind_of_order_is_decided_in_this_method": false}, "notes_on_the_results": {"notes": ["A run for this analysis departs from the ground state's: a moment differs by 0.44 μB. So one of the two isn't converged, or they are in different states. For that reason its figures, which follow, don't count as the crystal's values.", "Bader charges, in e, as each element's mean: Ba +0.77, Pt −1.97 and N −1.88.", "Where an element's atoms differ, their charges by site are: Ba1 +0.36, Ba2 +0.80 and Ba3 +0.94.", "The atoms' regions have mean volumes, in Å³, of: Ba 54.8, Pt 54.5 and N 27.1.", "The remaining notes are on the crystal's structure and ground state.", "The magnetic order is undecided, since no order with opposed spins was tried."]}, "run_times": {"this_property": ["Our DFT code, r²SCAN single point with Bader charges (14 atoms, 147 k-points, spin-polarised): 24 min on 16 vCPUs (Intel Xeon)."]}}